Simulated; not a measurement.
{"formula": "ThCu5Sn", "space_group": "Pnma", "property": "Mössbauer parameters", "of": {"nucleus": "119Sn"}, "method": {"name": "r²SCAN", "program": "dft", "known_error": "In our tests its isomer shifts missed 27 measured ones by 0.12 mm/s on average, and its splittings were typically a quarter off, and too large for tin(II)."}, "notes": ["The parameters are for atoms at rest. Velocities are for the γ ray of 23.87 keV. The splitting has the sign of eQVzz, for the excited level's tabulated quadrupole moment Q of −132 mb (Stone, IAEA, INDC(NDS)-0833, 2021).", "The isomer shift is against CaSnO₃ or SnO₂, from the density at the nucleus by a straight line that is fitted to the measured shifts of 27 sites. How well it ranks similar crystals hasn't been tested.", "Spin–orbit coupling is left out, which can move the gradients at and beside Th and Sn. In our tests it moved some heavy elements' by next to nothing, and Bi's in Bi₂Se₃ by over half."], "structure": {"cell": {"a": 8.295, "b": 5.062, "c": 10.567}, "sites": [["Th", "4c", 0.2495, 0.25, 0.0566], ["Cu", "4c", 0.0688, 0.25, 0.6073], ["Cu", "4c", 0.3216, 0.25, 0.7449], ["Cu", "4c", 0.42, 0.25, 0.5184], ["Cu", "8d", 0.0727, 0.5014, 0.8133], ["Sn", "4c", 0.1351, 0.25, 0.3587]], "relaxed_in": "r²SCAN", "starting_structure": "a calculated one from the Materials Project"}, "values": {"sites": {"Sn": {"isomer_shift_mm_per_s": 1.53, "quadrupole_splitting_mm_per_s": 0.73, "Vzz_1e21_V_per_m2": -8.76, "asymmetry": 0.08, "Vzz_axis": "towards a neighbouring Cu"}}}, "ground_state": {"method": "r²SCAN", "program": "dft", "energy_above_hull_meV_per_atom": 3, "magnetic_order": "none"}, "notes_on_the_results": {"notes": ["By Löwdin's projections, Sn's valence shell holds 1.41 s and 3.37 p electrons, of which the p orbital along the axis of Vzz holds 1.15 electrons, and the two across it 1.11 each on average. These counts move charge from anions to cations, so they compare only between sites with like neighbours, and to about 0.03 electron. In our tests an imbalance of under 0.2 electron followed the gradient poorly. In a few test crystals an s electron was worth about +3.6 mm/s of shift, and a p electron −0.4."]}, "run_times": {"this_property": ["r²SCAN single point with electric field gradients, 2 runs (28 atoms): 52 s (120 k-points) and 1.8 min (240 k-points) on 16 vCPUs (Intel Xeon).", "r²SCAN single point (28 atoms, 200 k-points): 41 s on 16 vCPUs (AMD EPYC).", "Together these used 54 vCPU-minutes."]}}